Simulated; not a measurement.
{"formula": "Hf7TiO16", "space_group": "P1", "property": "surface energy and band edges", "of": {"face": "(0 1 -1)", "terminations": ["2 O, with O at 0.33 Å and Hf2Ti at 0.88 Å beneath it as cut", "O, with O at 0.28 Å and 2 O at 0.38 Å beneath it as cut"]}, "method": {"name": "r²SCAN on a slab", "program": "dft"}, "notes": ["The cut breaks 13.4 Hf–O (2.03 to 2.24 Å) and 2.2 Ti–O (2.06 Å) bonds per nm², for the two new faces together.", "The slab's two sides differ, so its energy and stress are their means, and any pair of numbers is in the order of the terminations.", "The slab is bare and stoichiometric. A learned potential (PET-OMat) chose its cut.", "The values leave out spin–orbit coupling.", "The remaining notes are on the crystal's structure and ground state.", "In a wide-gap oxide of Ti, V, Nb, Ta, Mo or W, the gap in r²SCAN is typically 0 to 15% below the measured edge of absorption, by our tests."], "caution": "Some of these results are doubtful; see the notes after them.", "values": {"mean_surface_energy_J_per_m2": null, "ionisation_energy_eV": null, "electron_affinity_eV": null}, "structure": {"cell": {"a": 7.06, "b": 7.124, "c": 7.235, "alpha": 118.87, "beta": 119.17, "gamma": 90.49}, "sites": [["Hf", "1a", 0, 0, 0], ["Hf", "1a", 0.0075, 0.5163, 0.0634], ["Hf", "1a", 0.0269, 0.5351, 0.5632], ["Hf", "1a", 0.4781, 0.4805, 0.4979], ["Hf", "1a", 0.4913, 0.5043, 0.9958], ["Hf", "1a", 0.5164, 0.0303, 0.5565], ["Hf", "1a", 0.9709, 0.9864, 0.4948], ["Ti", "1a", 0.5167, 0.0335, 0.071], ["O", "1a", 0.0901, 0.3517, 0.2545], ["O", "1a", 0.1578, 0.5201, 0.8902], ["O", "1a", 0.1704, 0.915, 0.8098], ["O", "1a", 0.2937, 0.1664, 0.6597], ["O", "1a", 0.3516, 0.706, 0.3921], ["O", "1a", 0.3646, 0.1249, 0.3001], ["O", "1a", 0.3793, 0.6273, 0.7487], ["O", "1a", 0.4819, 0.3355, 0.1593], ["O", "1a", 0.5891, 0.8594, 0.2433], ["O", "1a", 0.6491, 0.0246, 0.9026], ["O", "1a", 0.6568, 0.4096, 0.7998], ["O", "1a", 0.8001, 0.6686, 0.6678], ["O", "1a", 0.8363, 0.2129, 0.3938], ["O", "1a", 0.8638, 0.6293, 0.3029], ["O", "1a", 0.8755, 0.1294, 0.7555], ["O", "1a", 0.9851, 0.8443, 0.1669]], "relaxed_in": "r²SCAN", "starting_structure": "an ordered model of a disordered alloy, made by putting other elements into a structure from the Materials Project or the Crystallography Open Database and relaxing it with the learned potential PET-OMat", "slab": {"atoms": 72, "thickness_A": 17.6, "surface_cell": {"a": 7.06, "b": 7.25, "gamma": 118.6}}}, "ground_state": {"method": "r²SCAN", "program": "dft", "energy_above_hull_meV_per_atom": 38, "magnetic_order": "none"}, "notes_on_the_results": {"notes": ["As cut, the slab has an electric field inside, from a polar cut or from charge that passes between its sides, and it wasn't relaxed. Another termination of this face needn't have one. Such a field tilts a slab's levels, and makes its energy depend on its thickness. So its figures are unreliable, and none is given as a value."], "on_the_method": {"known_error": "None applies, since it gives no value."}}, "run_times": {"this_property": ["The learned potential PET-OMat, first guess at the structure, which DFT may not use (24 atoms): 14 s on 4 vCPUs (AMD EPYC).", "The learned potential PET-OMat, screening and relaxations of candidate slabs, 5 runs (at most 128 atoms): from 2.8 min to 6.6 min (both of those: 1 face) on 16 vCPUs, summing to 25 min.", "r²SCAN single point, 33 runs: from 23 s (96 atoms, 2 k-points, cell with vacuum) to 21 min (144 atoms, 40 k-points, cell with vacuum) on 16 vCPUs, summing to 2.6 h.", "r²SCAN single point, 7 runs: from 28 s (24 atoms, 45 k-points) to 4.4 min (96 atoms, 6 k-points, cell with vacuum) on 4 vCPUs, summing to 8.7 min.", "r²SCAN relaxation in a fixed cell (96 atoms, 6 k-points, cell with vacuum, 7 steps): 7 s on one H100 GPU.", "r²SCAN relaxation in a fixed cell (144 atoms, 6 k-points, cell with vacuum, 8 steps): 6.7 min on 16 vCPUs (Intel Xeon).", "r²SCAN single point with band energies (144 atoms, 6 k-points, bands at 17 k-points, cell with vacuum): 5.6 min on 16 vCPUs (AMD EPYC).", "r²SCAN single point with band energies (24 atoms, 3×3×3 k-mesh, bands at 1 k-point): 28 s on 4 vCPUs (AMD EPYC).", "HSE06 single point with band energies (24 atoms, 3×3×3 k-mesh, bands at 2 k-points): 59 s on 16 vCPUs (AMD EPYC).", "HSE06 single point (96 atoms, 2 k-points, cell with vacuum): 62 min on 16 vCPUs (AMD EPYC).", "Together these used 68 vCPU-hours and 7 s of an H100.", "These runs were for 12 cuts of its faces together."]}}